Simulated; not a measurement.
{"formula": "BiSb3Se6", "space_group": "P2_1/m", "property": "point defect", "of": {"defect": "interstitial H"}, "method": {"name": "HSE06 supercell at one k-point, with the atoms held where r²SCAN+rVV10 left them after a search in PBEsol, and corrected for its size", "program": "VASP 6.6.1, with our DFT code for the band gap and the permittivities, and pydefect 0.10.1 for the correction", "known_error": "Hydrogen's levels were 0.09 eV from measured ones on average in eight semiconductors."}, "notes": ["Charges from +1 to −1 were calculated, in a supercell of 60 atoms whose images lie 11.9 Å apart. There, at one mean-value k-point, away from Γ, VASP relaxed eleven defect structures with PBEsol, and then, with r²SCAN+rVV10, the best at each charge that the defect held. A relaxation stops, often at its first step in the second functional, once it is predicted to gain under 4 meV more in the first or 8 meV in the second, and that gain is counted. One that runs out of steps may have up to 50 meV left. The size correction (after Kumagai and Oba) uses a static permittivity of 31 to 135 by axis.", "Only its likeliest places were calculated, so a lower one may have been missed. Only the nearest neighbours are listed, so longer bonds may be left out.", "The remaining notes are on the crystal's structure and ground state.", "The ground state's band edges weren't searched for again with spin–orbit coupling, so its gap with that may be too wide. The ground state's two gaps alone don't show whether spin–orbit coupling has inverted the bands.", "Without spin–orbit coupling, the gap in r²SCAN+rVV10 of a compound of Pb, Bi or Po can be far wider than the real one, as it is in PbTe and Bi₂Te₃.", "With spin–orbit coupling a gap in r²SCAN+rVV10 is usually too narrow, unless the bands are inverted, so it needn't be nearer the real one than the gap without."], "structure": {"cell": {"a": 11.912, "b": 4.034, "c": 12.282, "beta": 105.68}, "sites": [["Bi", "2e", 0.1757, 0.25, 0.4963], ["Sb", "2e", 0.3521, 0.25, 0.9323], ["Sb", "2e", 0.5865, 0.25, 0.6448], ["Sb", "2e", 0.9426, 0.25, 0.1678], ["Se", "2e", 0.1313, 0.25, 0.9836], ["Se", "2e", 0.2521, 0.25, 0.2946], ["Se", "2e", 0.5859, 0.25, 0.9066], ["Se", "2e", 0.6128, 0.25, 0.4397], ["Se", "2e", 0.7589, 0.25, 0.2428], ["Se", "2e", 0.975, 0.25, 0.6204]], "relaxed_in": "r²SCAN+rVV10", "starting_structure": "a calculated one from the Alexandria database"}, "values": {"host_band_gap_eV": 0.83, "stable_charges": [1, -1], "transition_levels": [{"charges": "+1/-1", "above_valence_band_eV": 0.6, "below_conduction_band_eV": 0.23}]}, "ground_state": {"method": "r²SCAN+rVV10", "program": "our DFT code", "energy_above_hull_meV_per_atom": 23, "magnetic_order": "none"}, "notes_on_the_results": {"notes": ["VASP then ran HSE06 on two of the defect's structures and on the perfect cell, with the atoms held. Those are the states that were stable in r²SCAN or might become so, and the hybrid hasn't tested any other charge. The valence-band top is the perfect cell's highest level, moved by r²SCAN's step from its k-point to the true top, and the gap of 0.8 eV is HSE06's by our DFT code. These values leave out spin–orbit coupling, which narrows the ground state's gap by 0.24 eV.", "As the Fermi level rises through the gap, the defect's charge goes from +1 to −1. (+1/−1) lies 0.60 eV above the valence-band top and 0.23 eV below the conduction-band bottom. It takes more than one electron at once (negative U), and there the charge 0 lies 0.22 eV higher by a hydrogen-like estimate.", "Counting from the valence-band top, the study from r²SCAN+rVV10's energies, in the same gap, has (+1/−1) at 0.56 eV.", "At a charge of +1, it has 1 Se at 1.46 Å. At a charge of −1, it has 1 Sb at 1.74 Å, and one Sb atom has moved 1.0 Å towards it."]}, "run_times": {"this_property": ["Our DFT code, r²SCAN single point, 2 runs (20 atoms): 9 s (18 k-points) and 41 s (72 k-points) on 4 vCPUs.", "Our DFT code, r²SCAN single point with band energies, 2 runs (20 atoms, 48 k-points): 61 s (bands at 26 k-points) and 90 s (bands at 101 k-points) on 4 vCPUs (Intel Xeon 6975P-C).", "Our DFT code, r²SCAN single point with band energies (20 atoms, 48 k-points, bands at 53 k-points): 3 s on one H100 GPU.", "Our DFT code, HSE06 single point with band energies (20 atoms, 36 k-points, bands at 7 k-points): 2.4 h on 32 vCPUs (Intel Xeon).", "Our DFT code, r²SCAN single point with band energies (20 atoms, 36 k-points, bands at 4 k-points): 65 s on 4 vCPUs (Intel Xeon).", "Our DFT code, r²SCAN DFPT Γ-point phonons, permittivity and Born charges with their ground state (20 atoms, 48 k-points, 144-point k-mesh for the density and further k-points of its own for the field's response): 6.9 min on 16 vCPUs (AMD EPYC).", "Our DFT code, r²SCAN DFPT Γ-point phonons with their ground state (20 atoms, 180 k-points): 5.4 min on 16 vCPUs (AMD EPYC).", "pydefect, finite-size charge corrections, 13 runs: 2 to 3 s each on 4 vCPUs, summing to 27 s.", "Its runs, timed or not, include those on the perfect crystal, and the semilocal search for the defect's structures."]}}